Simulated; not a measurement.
{"formula": "Ag8Te3Se", "space_group": "P1", "property": "electric field gradients and quadrupole couplings", "method": {"name": "r²SCAN", "program": "dft", "known_error": "In our tests on 74 crystals, 83 quadrupole couplings of various elements lay typically 10% from the measured ones, and within 25% four times in five, though small ones can be far off."}, "notes": ["The gradients are for atoms at rest. Vzz is the tensor's principal value of largest size. A site's number counts its element's sites in the structure's order.", "Spin–orbit coupling is left out, which can move the gradients at and beside Te. In our tests it moved some heavy elements' by next to nothing, and Bi's in Bi₂Se₃ by over half.", "The remaining notes are on the crystal's structure and ground state.", "r²SCAN puts Cu's and Ag's filled d levels too high, so such a compound's gap is typically 0.6 to 1.1 eV too narrow, and can close."], "caution": "Some of these results are doubtful; see the notes after them.", "values": {"sites": {"Ag1": {"Vzz_1e21_V_per_m2": 8.13, "asymmetry": 0.36, "Vzz_axis": "at 81° to its shortest bond (to Te)"}, "Ag2": {"Vzz_1e21_V_per_m2": 9.57, "asymmetry": 0.73, "Vzz_axis": "at 89° to its shortest bond (to Se)"}, "Ag3": {"Vzz_1e21_V_per_m2": 8.21, "asymmetry": 0.71, "Vzz_axis": "at 86° to its shortest bond (to Se)"}, "Ag4": {"Vzz_1e21_V_per_m2": 10.7, "asymmetry": 0.27, "Vzz_axis": "at 85° to its shortest bond (to Se)"}, "Ag5": {"Vzz_1e21_V_per_m2": 8.16, "asymmetry": 0.72, "Vzz_axis": "at 80° to its shortest bond (to Se)"}, "Ag6": {"Vzz_1e21_V_per_m2": 8.0, "asymmetry": 0.9, "Vzz_axis": "at 80° to its shortest bond (to Te)"}, "Ag7": {"Vzz_1e21_V_per_m2": 10.5, "asymmetry": 0.69, "Vzz_axis": "at 87° to its shortest bond (to Te)"}, "Ag8": {"Vzz_1e21_V_per_m2": 9.52, "asymmetry": 0.49, "Vzz_axis": "at 83° to its shortest bond (to Te)"}, "Te1": {"Vzz_1e21_V_per_m2": 11.7, "asymmetry": 0.62}, "Te2": {"Vzz_1e21_V_per_m2": 14.3, "asymmetry": 0.39}, "Te3": {"Vzz_1e21_V_per_m2": -13.6, "asymmetry": 0.9}, "Se": {"Vzz_1e21_V_per_m2": 5.45, "asymmetry": 0.81}}}, "structure": {"cell": {"a": 4.668, "b": 7.346, "c": 8.222, "alpha": 84.68, "beta": 90.33, "gamma": 89.51}, "sites": [["Ag", "1a", 0, 0, 0], ["Ag", "1a", 0.014, 0.858, 0.3574], ["Ag", "1a", 0.2311, 0.6224, 0.8378], ["Ag", "1a", 0.3765, 0.5301, 0.3892], ["Ag", "1a", 0.5019, 0.8131, 0.1214], ["Ag", "1a", 0.5261, 0.9679, 0.7669], ["Ag", "1a", 0.7358, 0.2112, 0.2917], ["Ag", "1a", 0.9015, 0.2934, 0.7383], ["Te", "1a", 0.2197, 0.1632, 0.4891], ["Te", "1a", 0.4819, 0.2323, 0.9867], ["Te", "1a", 0.7181, 0.6602, 0.6319], ["Se", "1a", 0.9982, 0.6198, 0.1363]], "relaxed_in": "r²SCAN", "starting_structure": "a calculated one from the Alexandria database"}, "ground_state": {"method": "r²SCAN", "program": "dft", "energy_above_hull_meV_per_atom": 25, "magnetic_order": "none"}, "notes_on_the_results": {"notes": ["By Löwdin's projections, Ag2's d orbitals hold 9.88 electrons, and dxy + dx²−y² − (dxz + dyz)/2 − dz² is −0.02, with z along the axis of Vzz; Ag4's d orbitals hold 9.90 electrons, and dxy + dx²−y² − (dxz + dyz)/2 − dz² is −0.02, with z along the axis of Vzz; Ag7's d orbitals hold 9.89 electrons, and dxy + dx²−y² − (dxz + dyz)/2 − dz² is −0.01, with z along the axis of Vzz. These counts move charge from anions to cations, so they compare only between sites with like neighbours, and to about 0.03 electron. A positive imbalance makes Vzz more positive, but uneven p orbitals, which aren't counted, often outweigh it.", "Where the asymmetry is near 1, Vzz's sign and axis say little."]}, "run_times": {"this_property": ["r²SCAN single point with electric field gradients (12 atoms, 144 k-points): 25 s on 16 vCPUs (AMD EPYC).", "r²SCAN single point (12 atoms, 144 k-points): 33 s on 16 vCPUs (AMD EPYC).", "Together these used 15 vCPU-minutes."]}}